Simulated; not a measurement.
{"material": "amorphous Ge₃₉Se₅₀S₁₁", "family": "selector and phase-change alloys", "design": {"base": "Se", "second": "S", "second_percent": 11, "third": "Ge", "third_percent": 39, "fourth": null, "fourth_percent": 0}, "nominal_atomic_percent": {"Ge": 39.0, "S": 11.0, "Se": 50.0}, "method": "One cell of this glass, which learned potentials quenched from the melt and DFT then relaxed. One cell's values scatter about the glass's. The melts were cooled under a load, which was chosen to bring six trial glasses near their measured densities. So fast a quench leaves more disorder than a real glass has, and the composition may really crystallise or unmix. VASP then calculated the cells in r²SCAN+rVV10 at one k-point, without spin. A cell counts as relaxed if no force is over 0.15 eV/Å. A learned potential proposes how the ions follow a strain or a field, and directions in which it slides are pinned. That can leave one cell's modulus a fifth too high. The moduli are Voigt's averages, an upper bound. Neighbours are counted within 0.4 Å of the sum of their covalent radii but not across four-membered rings, and their means are over the atoms. The mean bond length averages each kind of bond's median. The formation energy is from the elements' crystals and molecules, whose runs had their own cutoff and k-meshes, with no correction. The electrons' responses are plain r²SCAN's. The spectrum is of independent electrons on a finer mesh, with the empty bands raised by HSE06's shift. Tauc's line is fitted where α is 100,000 to 400,000 per cm. The index is at 1550 nm, from that spectrum alone. The index leaves out the defects' absorption, below the Tauc gap or under 0.25 eV in r²SCAN. A nearly gapless cell's index can be a fifth from the others'.", "check_against_measurements": {"summary": "Against measurements on chalcogenide films and glasses, this method's mean error, and its root-mean-square error in a change, were: density 3% low and 4% (32 cases, and 1 with no value); Young's modulus 14% low and 20% (32 cases); index 7% high and 11% (18 cases); dielectric constant κ 4% high and 24% (8 cases, and 2 with no value); Tauc gap 22% low and 29% (27 cases). Over amorphous materials of all sorts, they were 1% high and 2% for 50 bond lengths, and 1% high and 13% for 53 coordination numbers. Between like materials the Tauc gap did no better than predicting no change. There were too few cases to judge dielectric constant κ. No formation energy or thermal conductivity was compared.", "properties": {"density": {"bar": "met", "least_change_taken_as_resolved": "10%"}, "Young's modulus": {"bar": "missed, with an error in a change of 20%, against a bar of 13% and 44% for predicting no change", "least_change_taken_as_resolved": "22%"}, "refractive index": {"bar": "missed, with an error in a change of 11%, against a bar of 3.5% and 22% for predicting no change", "least_change_taken_as_resolved": "13%"}, "mean bond length": {"bar": "missed, with an error in a change of 2.7% among films, against a bar of 2% and 22% for predicting no change", "least_change_taken_as_resolved": "4%"}, "mean coordination number": {"bar": "missed, with an error in a change of 13% (15% among films), against a bar of 10% and 69% for predicting no change", "least_change_taken_as_resolved": "17%"}}, "failed": {"Tauc gap, between like materials": "an error in a change of 29%, against a bar of 9% and 24% for predicting no change"}}, "atoms_in_the_cell": {"Ge": 39, "S": 11, "Se": 50}, "density_g_per_cm3": 4.152, "youngs_modulus_gpa": 22.438, "mean_coordination": 2.7, "mean_bond_length_angstrom": 2.37, "formation_energy_ev_per_atom": -0.203, "static_dielectric_constant": 10.649, "refractive_index": 2.607, "tauc_gap_ev": 1.701, "bulk_modulus_gpa": 16.152, "shear_modulus_gpa": 8.845, "electronic_dielectric_constant": 6.598, "hse06_gap_between_levels_at_gamma_ev": 1.321, "failures": [], "structure_from_the_learned_potential": {"cubic_cell_side_angstrom": 14.112, "positions_angstrom": {"Ge": [[9.283, 3.586, 1.203], [8.115, 8.504, 2.25], [1.487, 0.387, 13.784], [7.188, 13.416, 13.998], [7.573, 0.925, 2.88], [6.261, 1.44, 5.858], [3.53, 12.953, 5.799], [10.056, 7.5, 8.241], [4.802, 8.554, 11.366], [3.691, 6.533, 12.389], [4.364, 1.702, 0.093], [9.225, 4.689, 8.804], [9.16, 1.169, 8.586], [12.114, 13.06, 8.844], [0.59, 10.651, 13.194], [10.649, 5.964, 13.681], [12.362, 12.44, 4.975], [9.519, 13.115, 11.396], [3.029, 6.712, 8.681], [12.94, 3.829, 0.883], [11.138, 10.076, 7.269], [0.071, 3.825, 4.054], [3.143, 9.527, 6.026], [1.254, 6.178, 5.637], [6.77, 11.341, 12.651], [8.127, 9.176, 12.861], [11.38, 9.446, 0.385], [12.784, 0.724, 2.464], [10.972, 8.762, 4.089], [0.209, 7.105, 13.653], [6.201, 5.859, 10.219], [4.652, 0.296, 8.86], [6.229, 10.73, 4.504], [5.035, 6.783, 5.145], [2.723, 12.089, 10.146], [4.134, 3.357, 11.052], [1.542, 13.847, 8.489], [6.236, 2.99, 2.925], [0.267, 11.485, 2.146]], "S": [[3.602, 13.756, 0.325], [7.071, 8.228, 10.992], [1.401, 13.1, 6.316], [9.83, 10.075, 1.901], [9.729, 3.884, 13.182], [9.532, 1.559, 2.022], [2.833, 2.705, 12.864], [0.772, 3.903, 1.923], [6.769, 13.133, 2.044], [12.424, 1.712, 0.434], [11.65, 7.965, 6.681]], "Se": [[0.855, 7.071, 7.785], [4.898, 12.352, 7.644], [10.482, 9.26, 12.295], [7.895, 7.287, 0.197], [10.222, 10.946, 5.253], [7.594, 12.024, 10.502], [10.062, 2.971, 7.394], [4.536, 10.505, 12.663], [12.973, 7.913, 1.365], [6.598, 1.573, 13.349], [2.44, 6.664, 0.297], [9.485, 9.683, 8.904], [4.419, 5.472, 7.268], [4.344, 13.78, 11.054], [12.701, 11.532, 0.264], [9.548, 13.22, 13.732], [2.907, 1.762, 8.268], [11.664, 12.245, 11.014], [12.599, 2.098, 4.393], [13.159, 11.123, 7.885], [9.509, 1.325, 10.882], [5.518, 5.044, 12.62], [6.421, 3.693, 5.183], [0.867, 13.825, 2.338], [7.342, 4.734, 1.81], [3.692, 11.238, 4.145], [10.979, 5.975, 9.786], [8.066, 0.165, 5.069], [5.604, 8.944, 6.262], [4.208, 0.872, 4.817], [2.019, 10.401, 0.964], [13.248, 5.017, 12.903], [11.255, 13.112, 2.789], [8.856, 7.397, 4.142], [10.029, 13.309, 7.634], [5.998, 9.458, 2.37], [1.997, 3.926, 5.424], [4.058, 3.066, 2.035], [7.738, 4.04, 10.479], [11.12, 4.979, 2.037], [13.486, 0.836, 8.663], [6.617, 1.651, 8.251], [3.62, 8.928, 9.355], [13.237, 5.933, 4.607], [2.378, 5.403, 10.68], [13.843, 10.52, 4.153], [0.198, 8.699, 11.861], [2.685, 7.618, 4.336], [0.922, 12.609, 11.922], [8.19, 6.322, 7.432]]}}, "structure_relaxed_by_dft": {"cubic_cell_side_angstrom": 14.184, "positions_angstrom": {"Ge": [[9.507, 3.413, 1.264], [8.17, 8.53, 2.286], [1.519, 0.668, 0.061], [7.259, 13.498, 14.166], [7.546, 0.979, 3.064], [5.902, 1.809, 5.93], [3.494, 13.226, 5.867], [10.116, 7.236, 8.341], [4.858, 8.648, 11.414], [3.667, 6.649, 12.355], [4.432, 1.8, 0.065], [9.227, 4.328, 8.835], [8.672, 0.652, 8.523], [12.066, 12.828, 8.889], [0.564, 11.133, 13.258], [11.037, 5.328, 13.305], [12.484, 12.258, 5.257], [9.653, 13.241, 11.522], [3.086, 6.952, 8.615], [13.096, 3.49, 0.803], [11.248, 9.825, 7.343], [0.251, 3.886, 3.997], [3.181, 9.756, 6.012], [1.409, 6.419, 5.451], [6.841, 11.454, 12.791], [8.103, 9.256, 12.992], [11.508, 9.392, 0.338], [12.915, 0.621, 2.811], [11.083, 8.561, 4.009], [0.086, 7.276, 12.782], [6.38, 5.837, 10.305], [4.421, 0.71, 8.863], [6.385, 10.947, 4.624], [5.239, 7.104, 5.178], [2.595, 12.461, 10.502], [4.068, 3.404, 11.102], [1.358, 13.903, 8.637], [6.317, 3.091, 2.827], [0.229, 11.441, 2.24]], "S": [[3.661, 13.962, 0.464], [7.119, 8.308, 11.089], [1.385, 13.011, 6.478], [10.039, 9.951, 1.995], [9.908, 3.227, 13.316], [9.616, 1.552, 2.472], [2.818, 2.79, 12.964], [0.866, 3.667, 1.86], [6.872, 13.225, 2.159], [12.428, 1.365, 0.758], [11.676, 7.689, 6.746]], "Se": [[0.955, 7.314, 7.612], [4.908, 12.827, 7.719], [10.45, 9.23, 12.415], [7.779, 7.39, 0.236], [10.406, 10.702, 5.298], [7.682, 12.122, 10.669], [9.813, 2.635, 7.401], [4.605, 10.61, 12.736], [13.133, 7.831, 0.868], [6.698, 1.571, 13.49], [2.248, 7.038, 14.126], [9.558, 9.456, 8.947], [4.495, 5.73, 7.22], [4.351, 14.176, 11.069], [12.706, 11.634, 0.413], [9.613, 13.34, 13.9], [2.434, 1.852, 8.338], [11.612, 11.997, 11.055], [12.916, 2.164, 4.627], [13.249, 10.848, 8.055], [9.92, 1.163, 10.597], [5.464, 5.098, 12.634], [6.38, 3.932, 5.029], [0.896, 13.74, 2.579], [7.567, 4.679, 1.644], [3.837, 11.508, 4.213], [11.086, 5.611, 9.754], [7.627, 0.28, 5.337], [5.683, 9.238, 6.405], [3.915, 1.123, 4.809], [1.981, 10.59, 0.924], [13.355, 4.294, 12.839], [11.334, 13.142, 3.199], [8.856, 7.359, 4.162], [10.182, 13.03, 7.548], [6.14, 9.662, 2.471], [2.188, 4.181, 5.367], [4.181, 3.297, 1.905], [7.836, 3.984, 10.722], [11.362, 4.867, 1.858], [13.342, 0.609, 8.746], [5.983, 2.382, 8.225], [3.709, 9.12, 9.394], [13.545, 6.088, 4.288], [2.399, 5.597, 10.557], [13.994, 10.353, 4.2], [0.352, 9.578, 11.611], [2.898, 7.881, 4.236], [0.837, 13.293, 12.261], [8.181, 6.131, 7.607]]}}, "run_times": ["melt and quench on a learned NEP in LAMMPS, and an anneal on PET-MAD-S 1.6, 6 runs (100 atoms): 1,357 to 1,400 s each on 4 vCPUs (AMD EPYC).", "r²SCAN+rVV10 relaxation in VASP, 6 runs (100 atoms): 494 to 1,598 s each on 16 vCPUs (AMD EPYC, Intel Xeon).", "r²SCAN response to a field in VASP, 4 runs (100 atoms): 1,577 to 2,764 s each on 16 vCPUs (AMD EPYC).", "r²SCAN+rVV10 force constants in VASP, 4 runs (100 atoms): 594 to 845 s each on 16 vCPUs (AMD EPYC).", "r²SCAN+rVV10 elastic constants in VASP, 6 runs (100 atoms): 727 to 1,247 s each on 16 vCPUs (AMD EPYC).", "HSE06 levels in VASP, 4 runs (100 atoms): 141 to 250 s each on 16 vCPUs (AMD EPYC, Intel Xeon).", "r²SCAN optical spectrum in VASP, 4 runs (100 atoms): 440 to 708 s each on 16 vCPUs (AMD EPYC)."]}